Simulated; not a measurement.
{"formula": "Ba4As2Te", "space_group": "I4_1/amd", "property": "Bader charges", "method": {"name": "r²SCAN+rVV10, with Bader's analysis of the density", "program": "our DFT code", "known_error": "In our tests on over 100 crystals, our DFT code's and VASP's mean charges of an element differed by 0.01 e in the median, and by about 0.3 e at most, in perchlorates, where our DFT code's match a calculation with all the electrons."}, "notes": ["A Bader charge is not an oxidation state: in a salt it's usually smaller, and in an alloy it also counts how the atoms share the space.", "Our own script averages the atoms' charges, and gives any maximum of the density on a bond between two like atoms of a non-metal or metalloid to those atoms.", "The values leave out spin–orbit coupling.", "The remaining notes are on the crystal's structure and ground state.", "Without spin–orbit coupling, a narrow gap in r²SCAN+rVV10 of a compound of Sb, Te, Hg or Tl can be too wide as well as too narrow."], "structure": {"origin_choice": 2, "cell": {"a": 10.544, "c": 10.757}, "sites": [["Ba", "16h", 0, 0.067, 0.7124], ["As", "8c", 0, 0, 0], ["Te", "4b", 0, 0.25, 0.375]], "relaxed_in": "r²SCAN+rVV10", "starting_structure": "a calculated one from the Alexandria database"}, "values": {"mean_charges_e": {"Ba": 1.3, "As": -1.86, "Te": -1.48}, "mean_basin_volumes_Å3": {"Ba": 33.7, "As": 50.1, "Te": 63.9}}, "ground_state": {"method": "r²SCAN+rVV10", "program": "our DFT code", "energy_above_hull_meV_per_atom": 77, "magnetic_order": "none"}, "run_times": {"this_property": ["Our DFT code, r²SCAN+rVV10 single point with Bader charges (14 atoms, 4×4×4 k-mesh): 41 s on 4 vCPUs (AMD EPYC)."]}}